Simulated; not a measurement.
{"formula": "HfGe", "space_group": "Fm-3m", "property": "electron–phonon coupling and superconductivity", "method": {"name": "Harmonic phonons and their coupling to the electrons by linear response in r²SCAN, without spin–orbit coupling, and then the isotropic Eliashberg equations, with an assumed μ* of 0.13, the conventional value (arXiv:cond-mat/9604124), which we take at the phonons' root mean square energy", "program": "dft", "known_error": "In our tests on 39 superconductors it gave 0.3 to 5.5 times the measured transition temperature, and typically 1.3 times, on 20 its λ was typically 1.5 times the value inferred from experiment, and a few metals that hardly superconduct, or don't, got transitions of up to 12 K."}, "notes": ["The mesh of phonons stands for a supercell 15 Å wide. The electrons' smearing of 0.4 eV, with which the phonons were calculated, can hide a weak charge-density wave. For the sums over the Fermi surface, the phonons and their coupling were interpolated onto a much denser mesh.", "A transition temperature of zero means that none was found down to 0.1 K."], "structure": {"cell": {"a": 5.417}, "sites": [["Hf", "4a", 0, 0, 0], ["Ge", "4b", 0.5, 0.5, 0.5]], "relaxed_in": "r²SCAN", "starting_structure": "a calculated one from the Open Quantum Materials Database"}, "values": {"electron_phonon_coupling_lambda": 0.22, "lambda_by_the_element_that_moves": {"Hf": 0.12, "Ge": 0.1}, "three_lowest_branches_share_of_lambda_percent": 58, "most_strongly_coupled_share_of_the_zone_that_gives_half_of_lambda_percent": 12, "superconducting_temperature_K": 0.0, "superconducting_temperature_at_other_mu_star_K": {"0.10": 0, "0.16": 0}, "superconducting_temperature_anisotropic_K": 0.0, "sommerfeld_coefficient_with_phonon_enhancement_mJ_per_K2_per_mol_of_formula_units": 1.2, "states_of_both_spins_at_fermi_level_per_eV_per_atom": 0.22, "plasma_energy_eV": 3.3, "root_mean_square_fermi_speed_1e6_m_per_s": 0.62, "coupling_weighted_logarithmic_mean_phonon_energy_meV": 14, "coupling_weighted_root_mean_square_phonon_energy_meV": 19, "lambda_times_mean_square_phonon_energy_meV2": 79, "phonon_energy_below_which_half_of_lambda_lies_meV": 13, "highest_phonon_energy_meV": 29}, "ground_state": {"method": "r²SCAN", "program": "dft", "energy_above_hull_meV_per_atom": 6, "magnetic_order": "none"}, "notes_on_the_results": {"notes": ["With an eighth of the points on the mesh for the Fermi surface, λ comes out within 1%. The full mesh's density of states is within 3% of the converged one. The phonons' own mesh wasn't refined."]}, "run_times": {"this_property": ["r²SCAN single point (2 atoms, 6×6×6 k-mesh): 3 s on 4 vCPUs (Intel Xeon 6975P-C).", "r²SCAN relaxation, 2 runs (2 atoms, 2 steps): 7 s (13×13×13 k-mesh) and 11 s (17×17×17 k-mesh) on 4 vCPUs (Intel Xeon).", "r²SCAN DFPT electron–phonon coupling with its ground state, Boltzmann resistivity and Eliashberg equations (2 atoms, 12×12×12 k-mesh, 4×4×4 q-mesh, 26×26×26 fine k- and q-mesh): 55 s on 16 vCPUs (AMD EPYC).", "Together these used 16 vCPU-minutes."]}}